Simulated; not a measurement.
{"formula": "CsBr", "space_group": "Pm-3m", "property": "a U for most anions' p and metals' d shells, and the gap", "method": {"name": "ACBN0, starting from the crystal as relaxed in r²SCAN+rVV10", "program": "Octopus 16.4; Quantum ESPRESSO 7.5", "run_in": "PBEsol+U by ACBN0", "as_run": ["Octopus calculated a U, less its J, for each shell below, from its own orbitals and occupations by ACBN0, self-consistently in PBEsol, without spin or spin–orbit coupling and with no atom moved."], "by_quantity": ["band gap: PBEsol with ACBN0's U's"], "in_general": "ACBN0 gives most anions' p shells and most metals' filled or filling d shells a U, from their Hartree–Fock energy, self-consistently in PBEsol without spin–orbit coupling. Its orbitals aren't orthogonalised, which can change gaps by 1 eV. A magnet starts from its ground state's order, and its orbitals' states aren't searched. On 67 crystals, four magnetic, our tests missed measured gaps by 0.5 eV on average, and by up to 2.4. Octopus calculates the U's and the bands, and Quantum ESPRESSO checks the gap with the same U's. Our own scripts read the gaps from them."}, "notes": ["Octopus calculated a U, less its J, for each shell below, from its own orbitals and occupations by ACBN0, self-consistently in PBEsol, without spin or spin–orbit coupling and with no atom moved.", "Hubbard U: Br 4p 4.78 eV. No other shell gets one. A state counts towards a U by its share on that shell, so the U is smaller, often by half, where the shell's band mixes with another.", "The band edges were sought on the k-mesh, and at the ground state's own edges and nearest valleys."], "values": {"band_gap_by_ACBN0_in_eV": 6.23, "mean_U_of_the_most_electronegative_anion's_p_shell_by_ACBN0_in_eV": 4.8}, "structure": {"cell": {"a": 4.261}, "sites": [["Cs", "1a", 0, 0, 0], ["Br", "1b", 0.5, 0.5, 0.5]], "relaxed_in": "r²SCAN+rVV10", "starting_structure": "a measured one from the Crystallography Open Database"}, "notes_on_the_results": {"notes": ["Band gap: those U's give 6.23 eV (Quantum ESPRESSO, which checks it, gives 6.24 eV). It is direct. In plain PBEsol, on the same structure, the gap is 4.39 eV."]}, "run_times": {"this_calculation": ["Octopus, PBEsol ACBN0 self-consistent DFT+U ground state with a second run without U (2 atoms, 4×4×4 k-mesh, 26×26×26 real-space grid): 31 s on 16 vCPUs (AMD EPYC)."]}}